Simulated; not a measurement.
{"formula": "Ca2Ni3AlAs4", "space_group": "P-4m2", "property": "optical response and colour of a metal", "method": {"name": "r²SCAN", "program": "dft", "known_error": "In our tests on 21 metals, its reflectance near 633 nm missed the measured one by 4 percentage points in the median, but by 19 to 28 in copper, TiN and AuAl₂, and in an earlier test by 38 in VN."}, "notes": ["The spectrum is that of independent particles, without local fields or spin–orbit coupling. The free electrons' damping isn't calculated, but taken as 0.1 eV. The transitions between bands are smeared by 0.1 eV, and their lifetimes, which would smooth peaks and dips, are left out.", "A reflectance is a flat surface's at normal incidence, and the colour is that of its mirror reflection in daylight. They and ε are means over polarisations. The film is free-standing and has that mean ε, and the sunlight is AM1.5G. The sphere is far smaller than the wavelength, and a value for a range is a mean over photon energy. The dip is the lowest clear local minimum from 390 to 750 nm, and its place is only rough.", "The lowest plasmon is taken as the first energy at which ε₁ rises through zero with an ε₂ under 2, or under 5 if that zero is sharp. The strongest peak of energy loss can lie far higher. Over 8 eV ε₁ often grazes zero, so the plasmon can be many eV wide, and another zero could have counted. Its energy hasn't been tested against measurement."], "values": {"unscreened_plasma_energy_of_free_electrons_eV": 3.3, "least_unscreened_plasma_energy_over_polarisations_eV": 2.1, "polarisation_of_plasmon_and_onset": "across c", "lowest_plasmon_eV": 16.79, "interband_onset_eV": null, "reflectance_percent": {"450 nm": 42, "550 nm": 38, "633 nm": 36, "650 nm": 37}, "permittivity_at_633_nm": {"ε1": 5.9, "ε2": 10}, "dip_in_reflectance": {"wavelength_nm": 600, "reflectance_percent": 35}, "interband_ε2": {"0.5 eV": 43, "0.75 eV": 19, "1 eV": 17, "1.25 eV": 8.9, "1.5 eV": 8.0, "2 eV": 10, "3 eV": 12, "5 eV": 9.2}, "colour_CIELAB": {"L*": 68, "a*": -3, "b*": -4, "C*": 5}, "sunlight_absorbed_by_an_opaque_piece_percent": 53, "daylight_through_a_10_nm_film_percent": 36, "width_of_hyperbolic_range_eV": 0.0, "absorption_of_a_small_sphere_in_water_um2_per_um3": {"400 to 700 nm": 14, "700 to 1350 nm": 9.5}, "mean_interband_ε2_from_800_to_2500_nm": 16}, "structure": {"cell": {"a": 4.085, "c": 10.108}, "sites": [["Ca", "2g", 0, 0.5, 0.2645], ["Ni", "1a", 0, 0, 0], ["Ni", "2g", 0, 0.5, 0.6192], ["Al", "1b", 0.5, 0.5, 0], ["As", "1c", 0.5, 0.5, 0.5], ["As", "1d", 0, 0, 0.5], ["As", "2g", 0, 0.5, 0.8532]], "relaxed_in": "r²SCAN", "starting_structure": "a calculated one from the Alexandria database"}, "ground_state": {"method": "r²SCAN", "program": "dft", "energy_above_hull_meV_per_atom": 101, "magnetic_order": "none"}, "notes_on_the_results": {"notes": ["The free electrons' plasma energy is 3.30 eV (3.8 across c and 2.1 along c). The plasmon is given for light polarised across c, where the crystal conducts best. That polarisation's ε₁ first rises through zero at 1.54 eV, but with an ε₂ of 8.3 that is too damped to count as a plasmon. The lowest zero that is sharp, or has little loss, is the plasmon at 16.79 eV.", "Up to 8 eV, the mean ε₂ of the transitions between bands has a local peak of 14 at 2.5 eV. For light polarised across c, the ε₂ of the transitions between bands is already over 1 at 0.3 eV, the lowest energy that is looked at, so no onset is given. A clear window, in which it stays under 1 just above the plasmon, is looked for only where the plasmon lies under 5 eV.", "At 633 nm, by axis, ε is 3.9 + 7.9i across c and 9.8 + 16i along c. Depending on the polarisation, it reflects 32% across c and 44% along c, a contrast of 12 points.", "Between 0.5 and 5 eV, a small sphere of it in water absorbs with its most prominent peak at 1.42 eV, where its cross-section for each volume is 14 μm² per μm³ and ε is −3.0 + 7.9i for the polarisation that absorbs most. By 5 eV that cross-section has risen further, to 48. The sphere's plasmon needs ε₁ near −3.5 and a small ε₂.", "From 0.83 eV to 1.54 eV, ε₁ is negative for one polarisation and positive for another, and that is the widest of several such stretches. But to count as hyperbolic it has to be larger in size than ε₂ in both, and no such range is 0.05 eV wide. Within that stretch it comes nearest at 1.26 eV, where ε is −9.4 + 9.5i across c and 8.6 + 8.9i along c."]}, "run_times": {"this_property": ["r²SCAN single point with independent-particle optics (10 atoms, 384 k-points, 192-point k-mesh for the optics, 145 bands, k·p interpolation between the k-points): 3.0 min on 4 vCPUs (Intel Xeon)."]}}